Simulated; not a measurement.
{"material": "Ag(001) on Mo-ended Mo₂B(001) (CuAl₂ structure)", "family": "metal films on borides", "design": {"metal": "Ag(001)", "substrate": "Mo2B(001):Mo"}, "interface": "Ag(001) on Mo-ended Mo₂B(001) (CuAl₂ structure)", "metal_structure": "fcc", "model": "A clean film on a clean face, at 0 K. It is strained to a common cell with at least six of its atoms to a layer, and never to a smaller one or a multiple of that, even where the two lattices match, so it usually meets the face at many different sites. The work of adhesion is the work to part them, or twice the metal's surface energy if that is less. The contact angle follows from it by the Young–Dupré equation.", "method": "r²SCAN+rVV10 with PAW at 450 eV, in the DFT code. The learned potential PET-MAD searched for the face's reconstruction and the film's placing, and DFT relaxed the lowest that it found, with the ceramic's lower half held and the film's outer layers rigid. There is no dipole correction. Each material's crystal and surface energy, and an insulator's band edges, were calculated once beforehand, and aren't among this design's timed runs.", "check_against_measurements": {"summary": "The work of adhesion was compared with published wetting, mostly read at second hand (Samsonov 1973, Passerone 2006 and 2007, and others). Nearly all is of liquid drops, whose works were divided by 0.78, the median ratio of the liquids' measured tensions to the calculated surface energies. On 18 pairs, changes were 1.21 J/m² off, against 1.36 for predicting none. All 18 were calculated to wet fully, though 13 were measured at over 90°, perhaps on oxidised faces. Each value is then twice the metal's surface energy, whatever the substrate. With one disputed pair, Cu on TiB₂, the method is no better than predicting no change. The height is unchecked. Those pairs are all on TiB₂, ZrB₂ and HfB₂, so the other borides are unchecked, as are films of Sb, Bi and compounds.", "properties": {"work of adhesion": {"bar": "missed, with an error in a change of 1.21 J/m² where at most 0.45 was allowed, and 55% of signs right where 80% were needed", "least_change_taken_as_resolved": "1.3 J/m²"}}}, "known_limit": "The work to part is the strained film's, while the metal's surface energy is the unstrained one. The contact angle, the cap on the work of adhesion and any interface energy therefore mix the two, and may be biased where the strain changes the film's area by over 5%, as it does in this cell. The size of that bias wasn't calculated.", "warnings": ["This face's ending names its highest atoms, or an ionic crystal's highest cation, which needn't make up its whole outer plane.", "To fit the cell, the film is strained by over 7% in one direction, far more than a thick film would hold. The work to part is that strained film's, while the metal's surface energy, which sets the contact angle and caps the work of adhesion, is the unstrained one."], "work_of_adhesion_J_per_m2": 2.59, "work_to_part_J_per_m2": 2.94, "work_to_part_before_sides_relax_J_per_m2": 3.17, "work_to_part_by_PET_MAD_J_per_m2": 2.4, "given_back_as_sides_relax_J_per_m2": {"film": 0.11, "ceramic": 0.12}, "contact_angle_degrees": 0, "metal_surface_energy_J_per_m2": 1.29, "ceramic_surface_energy_mean_of_both_faces_J_per_m2": 3.36, "first_layer_above_highest_ceramic_atom_angstrom": 2.23, "first_layer_to_nearest_ceramic_atom": {"Ag–Mo": {"least_angstrom": 2.75, "mean_angstrom": 2.82, "film_atoms": 14, "film_atoms_near_the_least": 14, "near_means_within_angstrom": 0.35}, "Ag–B": {"least_angstrom": 3.27, "mean_angstrom": 3.77, "film_atoms": 14, "film_atoms_near_the_least": 7, "near_means_within_angstrom": 0.35}}, "in_the_top_angstrom_of_a_cell_of_the_bare_face": "4 Mo and 1 B", "area_angstrom2": 122.3, "film_principal_strains": [0.0966, -0.0405], "angle_as_laid_between_film_shortest_in_plane_bond_and_face_shortest_repeat_degrees": 0.0, "k_mesh": [5, 1, 1], "crystals": ["Mo₂B is indexed in I4/mcm, with a = 5.530 Å, c = 4.740 Å, as DFT relaxed it. It started from the Crystallography Open Database's entry 1511240, which PET-MAD relaxed first."], "structure_relaxed_by_PET_MAD": {"cell_angstrom": [[5.53, 0.0, 0.0], [0.0, 22.12, 0.0], [0.0, 0.0, 27.189]], "elements": ["Mo", "Mo", "Mo", "Mo", "Mo", "Mo", "Mo", "Mo", "Mo", "Mo", "Mo", "Mo", "Mo", "Mo", "Mo", "Mo", "B", "B", "B", "B", "B", "B", "B", "B", "Mo", "Mo", "Mo", "Mo", "Mo", "Mo", "Mo", "Mo", "Mo", "Mo", "Mo", "Mo", "Mo", "Mo", "Mo", "Mo", "B", "B", "B", "B", "B", "B", "B", "B", "Mo", "Mo", "Mo", "Mo", "Mo", "Mo", "Mo", "Mo", "Mo", "Mo", "Mo", "Mo", "Mo", "Mo", "Mo", "Mo", "B", "B", "B", "B", "B", "B", "B", "B", "Mo", "Mo", "Mo", "Mo", "Mo", "Mo", "Mo", "Mo", "Mo", "Mo", "Mo", "Mo", "Mo", "Mo", "Mo", "Mo", "B", "B", "B", "B", "B", "B", "B", "B", "Ag", "Ag", "Ag", "Ag", "Ag", "Ag", "Ag", "Ag", "Ag", "Ag", "Ag", "Ag", "Ag", "Ag", "Ag", "Ag", "Ag", "Ag", "Ag", "Ag", "Ag", "Ag", "Ag", "Ag", "Ag", "Ag", "Ag", "Ag", "Ag", "Ag", "Ag", "Ag", "Ag", "Ag", "Ag", "Ag", "Ag", "Ag", "Ag", "Ag", "Ag", "Ag", "Ag", "Ag", "Ag", "Ag", "Ag", "Ag", "Ag", "Ag", "Ag", "Ag", "Ag", "Ag", "Ag", "Ag"], "positions_angstrom": [[3.684, 21.129, 13.324], [3.657, 4.456, 13.207], [3.724, 9.927, 13.3], [3.748, 15.54, 13.337], [1.055, 20.35, 13.241], [1.07, 3.546, 13.299], [1.097, 9.17, 13.353], [1.072, 14.832, 13.321], [1.825, 17.726, 13.292], [1.866, 1.062, 13.211], [1.841, 6.51, 13.333], [1.797, 12.11, 13.34], [4.428, 18.498, 13.356], [4.458, 1.97, 13.289], [4.473, 7.283, 13.254], [4.448, 12.826, 13.326], [2.773, 19.401, 11.956], [2.762, 2.761, 11.858], [2.758, 8.247, 11.987], [2.764, 13.827, 12.045], [5.506, 0.054, 12.319], [5.549, 5.469, 12.324], [5.536, 11.018, 12.358], [5.525, 16.642, 12.359], [0.899, 18.405, 10.964], [0.888, 1.795, 10.92], [0.91, 7.306, 10.97], [0.912, 12.857, 10.993], [3.735, 17.515, 10.99], [3.747, 0.907, 10.933], [3.725, 6.422, 10.93], [3.724, 11.966, 10.984], [4.624, 20.347, 10.964], [4.639, 3.736, 10.921], [4.627, 9.244, 10.967], [4.618, 14.794, 10.991], [1.8, 21.233, 10.927], [1.778, 4.622, 10.94], [1.797, 10.132, 10.995], [1.804, 15.686, 10.984], [2.769, 19.358, 9.877], [2.764, 2.765, 9.864], [2.762, 8.293, 9.86], [2.766, 13.825, 9.863], [0.0, -0.006, 9.633], [-0.001, 5.537, 9.637], [0.002, 11.061, 9.692], [-0.001, 16.587, 9.687], [3.703, 21.183, 8.545], [3.703, 4.593, 8.545], [3.703, 10.123, 8.545], [3.703, 15.653, 8.545], [0.938, 20.293, 8.545], [0.938, 3.702, 8.545], [0.938, 9.233, 8.545], [0.938, 14.763, 8.545], [1.828, 17.528, 8.545], [1.828, 0.938, 8.545], [1.828, 6.468, 8.545], [1.828, 11.998, 8.545], [4.593, 18.418, 8.545], [4.593, 1.828, 8.545], [4.593, 7.358, 8.545], [4.593, 12.888, 8.545], [0.0, -0.0, 7.391], [0.0, 5.53, 7.391], [0.0, 11.06, 7.391], [0.0, 16.59, 7.391], [2.765, 19.355, 7.383], [2.765, 2.765, 7.383], [2.765, 8.295, 7.383], [2.765, 13.825, 7.383], [0.929, 18.428, 6.202], [0.929, 1.838, 6.202], [0.929, 7.368, 6.202], [0.929, 12.898, 6.202], [3.692, 17.519, 6.202], [3.692, 0.929, 6.202], [3.692, 6.459, 6.202], [3.692, 11.989, 6.202], [4.601, 20.282, 6.202], [4.601, 3.692, 6.202], [4.601, 9.222, 6.202], [4.601, 14.752, 6.202], [1.838, 21.191, 6.202], [1.838, 4.601, 6.202], [1.838, 10.131, 6.202], [1.838, 15.661, 6.202], [2.765, 19.355, 5.5], [2.765, 2.765, 5.5], [2.765, 8.295, 5.5], [2.765, 13.825, 5.5], [0.0, -0.0, 5.506], [0.0, 5.53, 5.506], [0.0, 11.06, 5.506], [0.0, 16.59, 5.506], [5.698, 22.924, 15.538], [5.399, 19.982, 15.713], [5.583, 16.805, 15.504], [5.525, 13.842, 15.726], [5.492, 10.873, 15.512], [5.646, 7.766, 15.717], [5.379, 26.986, 15.484], [8.476, 23.239, 15.724], [8.175, 19.771, 15.565], [8.357, 16.852, 15.724], [8.29, 13.838, 15.565], [8.25, 10.828, 15.728], [8.401, 7.901, 15.569], [8.127, 26.602, 15.721], [6.904, 24.829, 17.544], [6.974, 21.606, 17.616], [6.866, 18.476, 17.66], [6.928, 15.4, 17.67], [6.897, 12.304, 17.682], [6.95, 9.206, 17.688], [6.874, 6.031, 17.656], [4.186, 25.021, 17.525], [4.193, 21.688, 17.666], [4.112, 18.497, 17.679], [4.17, 15.392, 17.682], [4.137, 12.298, 17.674], [4.19, 9.221, 17.666], [4.097, 6.08, 17.627], [5.532, 23.332, 19.651], [5.532, 20.172, 19.651], [5.532, 17.012, 19.651], [5.532, 13.851, 19.651], [5.532, 10.691, 19.651], [5.532, 7.531, 19.651], [5.532, 26.492, 19.651], [8.297, 23.332, 19.651], [8.297, 20.172, 19.651], [8.297, 17.012, 19.651], [8.297, 13.851, 19.651], [8.297, 10.691, 19.651], [8.297, 7.531, 19.651], [8.297, 26.492, 19.651], [6.914, 24.912, 21.689], [6.914, 21.752, 21.689], [6.914, 18.592, 21.689], [6.914, 15.432, 21.689], [6.914, 12.271, 21.689], [6.914, 9.111, 21.689], [6.914, 5.951, 21.689], [4.15, 24.912, 21.689], [4.15, 21.752, 21.689], [4.15, 18.592, 21.689], [4.15, 15.432, 21.689], [4.15, 12.271, 21.689], [4.15, 9.111, 21.689], [4.15, 5.951, 21.689]]}, "structure_relaxed_by_DFT": {"cell_angstrom": [[5.53, 0.0, 0.0], [0.0, 22.12, 0.0], [0.0, 0.0, 27.189]], "elements": ["Mo", "Mo", "Mo", "Mo", "Mo", "Mo", "Mo", "Mo", "Mo", "Mo", "Mo", "Mo", "Mo", "Mo", "Mo", "Mo", "B", "B", "B", "B", "B", "B", "B", "B", "Mo", "Mo", "Mo", "Mo", "Mo", "Mo", "Mo", "Mo", "Mo", "Mo", "Mo", "Mo", "Mo", "Mo", "Mo", "Mo", "B", "B", "B", "B", "B", "B", "B", "B", "Mo", "Mo", "Mo", "Mo", "Mo", "Mo", "Mo", "Mo", "Mo", "Mo", "Mo", "Mo", "Mo", "Mo", "Mo", "Mo", "B", "B", "B", "B", "B", "B", "B", "B", "Mo", "Mo", "Mo", "Mo", "Mo", "Mo", "Mo", "Mo", "Mo", "Mo", "Mo", "Mo", "Mo", "Mo", "Mo", "Mo", "B", "B", "B", "B", "B", "B", "B", "B", "Ag", "Ag", "Ag", "Ag", "Ag", "Ag", "Ag", "Ag", "Ag", "Ag", "Ag", "Ag", "Ag", "Ag", "Ag", "Ag", "Ag", "Ag", "Ag", "Ag", "Ag", "Ag", "Ag", "Ag", "Ag", "Ag", "Ag", "Ag", "Ag", "Ag", "Ag", "Ag", "Ag", "Ag", "Ag", "Ag", "Ag", "Ag", "Ag", "Ag", "Ag", "Ag", "Ag", "Ag", "Ag", "Ag", "Ag", "Ag", "Ag", "Ag", "Ag", "Ag", "Ag", "Ag", "Ag", "Ag"], "positions_angstrom": [[3.699, 21.23, 13.31], [3.66, 4.6, 13.125], [3.72, 10.062, 13.224], [3.737, 15.621, 13.269], [0.955, 20.363, 13.192], [0.998, 3.556, 13.257], [0.995, 9.237, 13.305], [1.04, 14.854, 13.258], [1.84, 17.6, 13.219], [1.868, 0.931, 13.136], [1.817, 6.405, 13.323], [1.792, 12.02, 13.265], [4.528, 18.461, 13.315], [4.53, 1.968, 13.243], [4.578, 7.261, 13.211], [4.498, 12.809, 13.263], [2.773, 19.408, 12.094], [2.762, 2.764, 11.946], [2.76, 8.24, 12.149], [2.766, 13.824, 12.09], [5.496, 0.061, 12.176], [5.565, 5.464, 12.156], [5.537, 11.031, 12.133], [5.524, 16.638, 12.172], [0.934, 18.434, 10.926], [0.916, 1.813, 10.885], [0.949, 7.327, 10.96], [0.93, 12.879, 10.95], [3.714, 17.543, 10.949], [3.725, 0.932, 10.907], [3.713, 6.453, 10.902], [3.706, 11.984, 10.927], [4.589, 20.33, 10.951], [4.613, 3.712, 10.882], [4.589, 9.209, 10.929], [4.603, 14.78, 10.952], [1.812, 21.207, 10.898], [1.807, 4.595, 10.909], [1.827, 10.1, 10.946], [1.822, 15.671, 10.926], [2.774, 19.362, 9.78], [2.764, 2.764, 9.797], [2.757, 8.288, 9.756], [2.766, 13.827, 9.797], [-0.005, -0.009, 9.697], [0.005, 5.542, 9.71], [0.005, 11.051, 9.765], [-0.004, 16.598, 9.747], [3.703, 21.183, 8.545], [3.703, 4.593, 8.545], [3.703, 10.123, 8.545], [3.703, 15.653, 8.545], [0.938, 20.293, 8.545], [0.938, 3.702, 8.545], [0.938, 9.233, 8.545], [0.938, 14.763, 8.545], [1.828, 17.528, 8.545], [1.828, 0.938, 8.545], [1.828, 6.468, 8.545], [1.828, 11.998, 8.545], [4.593, 18.418, 8.545], [4.593, 1.828, 8.545], [4.593, 7.358, 8.545], [4.593, 12.888, 8.545], [0.0, -0.0, 7.391], [0.0, 5.53, 7.391], [0.0, 11.06, 7.391], [0.0, 16.59, 7.391], [2.765, 19.355, 7.383], [2.765, 2.765, 7.383], [2.765, 8.295, 7.383], [2.765, 13.825, 7.383], [0.929, 18.428, 6.202], [0.929, 1.838, 6.202], [0.929, 7.368, 6.202], [0.929, 12.898, 6.202], [3.692, 17.519, 6.202], [3.692, 0.929, 6.202], [3.692, 6.459, 6.202], [3.692, 11.989, 6.202], [4.601, 20.282, 6.202], [4.601, 3.692, 6.202], [4.601, 9.222, 6.202], [4.601, 14.752, 6.202], [1.838, 21.191, 6.202], [1.838, 4.601, 6.202], [1.838, 10.131, 6.202], [1.838, 15.661, 6.202], [2.765, 19.355, 5.5], [2.765, 2.765, 5.5], [2.765, 8.295, 5.5], [2.765, 13.825, 5.5], [0.0, -0.0, 5.506], [0.0, 5.53, 5.506], [0.0, 11.06, 5.506], [0.0, 16.59, 5.506], [5.744, 22.919, 15.463], [5.33, 20.037, 15.67], [5.621, 16.802, 15.436], [5.522, 13.856, 15.658], [5.456, 10.898, 15.441], [5.722, 7.736, 15.668], [5.336, 27.019, 15.402], [8.522, 23.399, 15.632], [8.123, 19.692, 15.419], [8.4, 16.851, 15.689], [8.288, 13.833, 15.449], [8.21, 10.83, 15.691], [8.46, 7.976, 15.427], [8.079, 26.454, 15.638], [6.902, 24.799, 17.538], [7.001, 21.603, 17.526], [6.854, 18.501, 17.579], [6.94, 15.403, 17.6], [6.89, 12.326, 17.616], [6.964, 9.191, 17.632], [6.87, 5.976, 17.587], [4.198, 25.055, 17.515], [4.198, 21.759, 17.595], [4.103, 18.526, 17.62], [4.18, 15.385, 17.623], [4.13, 12.303, 17.602], [4.207, 9.207, 17.585], [4.071, 6.099, 17.531], [5.536, 23.338, 19.563], [5.536, 20.178, 19.563], [5.536, 17.018, 19.563], [5.536, 13.858, 19.563], [5.536, 10.698, 19.563], [5.536, 7.538, 19.563], [5.536, 26.498, 19.563], [8.301, 23.338, 19.563], [8.301, 20.178, 19.563], [8.301, 17.018, 19.563], [8.301, 13.858, 19.563], [8.301, 10.698, 19.563], [8.301, 7.538, 19.563], [8.301, 26.498, 19.563], [6.919, 24.918, 21.601], [6.919, 21.758, 21.601], [6.919, 18.598, 21.601], [6.919, 15.438, 21.601], [6.919, 12.278, 21.601], [6.919, 9.118, 21.601], [6.919, 5.958, 21.601], [4.154, 24.918, 21.601], [4.154, 21.758, 21.601], [4.154, 18.598, 21.601], [4.154, 15.438, 21.601], [4.154, 12.278, 21.601], [4.154, 9.118, 21.601], [4.154, 5.958, 21.601]]}, "work_of_adhesion_is_capped": "The calculated work to part is larger than the metal's own work of cohesion, so the work of adhesion is the latter. The work to part is the interface's, and a margin of under about 0.1 J/m² doesn't settle which would break first.", "run_times": ["search of a film's placings with PET-MAD (152 atoms): 108 s on 16 vCPUs (Intel Xeon).", "r²SCAN+rVV10 relaxation of a slab, 5 runs (56 to 152 atoms): 25 to 666 s each on 16 vCPUs (AMD EPYC)."]}